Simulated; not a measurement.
{"formula": "La3Cu4Ga2", "space_group": "C2/m", "property": "plasma frequency and Fermi velocity", "method": {"name": "r²SCAN", "program": "The DFT code and BoltzTraP2 26.3.1", "known_error": "In our tests on 28 metals, its plasma frequencies missed the measured ones by 13% in the median and were mostly too high, most of all in the magnets Fe and FeSn, at 1.7 and 2.6 times the measured."}, "notes": ["BoltzTraP2 interpolated the bands from 2393 irreducible k-points. The sums over the Fermi surface are at 300 K, without spin–orbit coupling. The plasma frequency is Drude's, unscreened. All electrons are taken to have one mean free path λ, which isn't calculated. Correlations that make electrons heavier are left out."], "values": {"plasma_frequency_eV": 3.26, "rms_fermi_velocity_1e5_m_per_s": 3.34, "resistivity_times_mean_free_path_1e-16_ohm_m2": 16.8, "lowest_plasma_frequency_eV": 2.84, "highest_plasma_frequency_eV": 3.59, "resistivity_times_mean_free_path_along_best_axis_1e-16_ohm_m2": 15.1, "resistivity_times_mean_free_path_along_worst_axis_1e-16_ohm_m2": 19.9}, "structure": {"cell": {"a": 10.625, "b": 4.291, "c": 8.386, "beta": 100.37}, "sites": [["La", "2a", 0, 0, 0], ["La", "4i", 0.3722, 0, 0.6229], ["Cu", "4i", 0.0798, 0, 0.6433], ["Cu", "4i", 0.2621, 0, 0.9233], ["Ga", "4i", 0.3231, 0, 0.2223]], "relaxed_in": "r²SCAN", "starting_structure": "a calculated one from the Alexandria database"}, "ground_state": {"method": "r²SCAN", "program": "dft", "energy_above_hull_meV_per_atom": 45, "magnetic_order": "none"}, "notes_on_the_results": {"notes": ["The plasma frequency is 3.59 eV along b, 3.29 at 18° from the normal to the ab plane and 2.84 at 18° from a, with a root mean square of 3.26. On their own k-mesh, these sums have 0.76 states per eV and atom at the Fermi level.", "The resistivity times λ is 15.1 × 10⁻¹⁶ Ω m² along b, 16.2 at 17° from the normal to the ab plane and 19.9 at 17° from a, with a harmonic mean of 16.8.", "The remaining notes are on the crystal's structure and ground state.", "Another structure of this formula, one from Alexandria in space group C2/m too but with its atoms arranged differently, lies 9 meV per atom below the crystal."]}, "run_times": {"this_property": ["r²SCAN single point with band energies, 8 runs (9 atoms, 240 k-points): from 18 s (bands at 128 k-points) to 39 s (bands at 1,197 k-points) on 16 vCPUs, summing to 3.8 min.", "BoltzTraP2, band interpolation and Boltzmann transport, 4 runs (9 atoms, 7 bands): from 5 s (128 irreducible k-points) to 29 s (2,393 irreducible k-points) on 4 vCPUs (AMD EPYC), summing to 44 s.", "Together these used 63 vCPU-minutes."]}}